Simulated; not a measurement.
{"formula": "Na4GeO4", "space_group": "P-1", "property": "point defect", "of": {"defect": "interstitial H"}, "method": {"name": "DD-RSH-CAM supercell at one k-point, with the atoms held where r²SCAN left them after a search in PBEsol, and corrected for its size", "program": "VASP 6.6.1, with our DFT code for the band gap and the permittivities, and pydefect 0.10.1 for the correction", "known_error": "This sort of defect wasn't checked systematically, but donors' levels deeper than 0.1 eV were 0.4 eV from measured ones on average, and anion vacancies' 0.2 eV."}, "notes": ["Charges from +1 to −1 were calculated, in a supercell of 72 atoms whose images lie 10.6 Å apart. There, at one mean-value k-point, away from Γ, VASP relaxed eleven defect structures with PBEsol, and then, with r²SCAN, the best at each charge that the defect held. A relaxation stops, often at its first step in the second functional, once it is predicted to gain under 4 meV more in the first or 8 meV in the second, and that gain is counted. One that runs out of steps may have up to 50 meV left. The size correction (after Kumagai and Oba) uses a static permittivity of 5.8 to 7.2 by axis.", "VASP then ran DD-RSH-CAM on four of the defect's structures and on the perfect cell, with the atoms held. Those are the states that were stable in r²SCAN or might become so, and the hybrid hasn't tested any other charge. The valence-band top is the perfect cell's highest level, moved by r²SCAN's step from its k-point to the true top, and the gap of 7.4 eV is DD-RSH-CAM's by our DFT code. DD-RSH-CAM's share of exact exchange falls from 100% at short range to 39% at long range, which is the inverse of the crystal's electronic permittivity, and is half way between at 0.4 Å.", "Only its likeliest places were calculated, so a lower one may have been missed. Only the nearest neighbours are listed, so longer bonds may be left out.", "In our tests on nine oxides of Zn, Cd or main-group metals, DD-RSH-CAM's gap was always wider than the measured one, by 0.7 eV on average. So this gap may be too wide, and levels may lie nearer one edge or both than is given.", "The remaining notes are on the crystal's structure and ground state.", "The gap in r²SCAN is typically 20 to 30% too narrow, by our tests."], "caution": "Some of these results are doubtful; see the notes after them.", "values": {"host_band_gap_eV": 7.38, "stable_charges": [1, -1], "transition_levels": [{"charges": "+1/-1", "above_valence_band_eV": 5.7, "below_conduction_band_eV": 1.68}]}, "structure": {"cell": {"a": 5.664, "b": 5.673, "c": 8.563, "alpha": 81.3, "beta": 71.41, "gamma": 68.08}, "sites": [["Na", "2i", 0.0197, 0.2661, 0.4353], ["Na", "2i", 0.1065, 0.7288, 0.1792], ["Na", "2i", 0.2593, 0.2432, 0.013], ["Na", "2i", 0.4483, 0.2399, 0.6038], ["Ge", "2i", 0.343, 0.721, 0.755], ["O", "2i", 0.1401, 0.5305, 0.8047], ["O", "2i", 0.2042, 0.9741, 0.6239], ["O", "2i", 0.3373, 0.4702, 0.3613], ["O", "2i", 0.3518, 0.846, 0.9273]], "relaxed_in": "r²SCAN", "starting_structure": "a calculated one from the Materials Project"}, "ground_state": {"method": "r²SCAN", "program": "our DFT code", "energy_above_hull_meV_per_atom": 0, "magnetic_order": "none"}, "notes_on_the_results": {"notes": ["As the Fermi level rises through the gap, the defect's charge goes from +1 to −1. (+1/−1) lies 5.70 eV above the valence-band top and 1.68 eV below the conduction-band bottom. It takes more than one electron at once (negative U), and there the charge 0 lies 1.11 eV higher.", "Counting from the valence-band top, the study from r²SCAN's energies, in HSE06's gap of 4.7 eV, has (+1/0) at 3.51 eV; (0/−1) unsettled at 3.73 eV. That puts (+1/0) 1.15 eV below HSE06's conduction-band bottom. That study's energy at a charge of 0 isn't plain r²SCAN's, whose self-interaction tends to spread a carrier. The trapped electron's energy is taken from its orbital, as calculated in the same structure without that carrier. Not all of that study's levels are settled.", "At a charge of +1, it has 1 O at 1.05 Å. At a charge of −1, it has 5 Na at 2.07 to 2.41 Å.", "With self-interaction taken out, the study in r²SCAN traps an electron 1.15 eV from the conduction-band bottom, at a charge of 0. Methods can differ by half an eV or more on such a carrier, even on one structure."]}, "run_times": {"this_property": ["Our DFT code, r²SCAN DFPT permittivity and Born charges with their ground state (18 atoms, 48 k-points, further k-points of its own for the field's response): 29 s on 16 vCPUs (AMD EPYC).", "Our DFT code, RPA@r²SCAN dielectric matrix at one q-point with its ground state (18 atoms, 4 k-points, 1,008 empty bands, 150 eV screening cutoff): 29 s on 16 vCPUs (AMD EPYC).", "Our DFT code, DD-RSH-CAM single point (18 atoms, 24 k-points): 71 s on 16 vCPUs (AMD EPYC).", "Our DFT code, DD-RSH-CAM's screened stand-in single point with band energies (18 atoms, 24 k-points, bands at 2 k-points): 78 s on 16 vCPUs (AMD EPYC).", "Our DFT code, r²SCAN single point (18 atoms, 48 k-points): 15 s on 4 vCPUs (AMD EPYC).", "Our DFT code, HSE06 single point with band energies (18 atoms, 24 k-points, bands at 2 k-points): 78 s on 16 vCPUs (AMD EPYC).", "Our DFT code, r²SCAN single point with band energies (18 atoms, 75 k-points, bands at 4 k-points): 7 s on 16 vCPUs (AMD EPYC).", "Our DFT code, r²SCAN DFPT Γ-point phonons, permittivity and Born charges with their ground state (18 atoms, 48 k-points, further k-points of its own for the field's response): 52 s on 16 vCPUs (AMD EPYC).", "pydefect, finite-size charge corrections, 16 runs: 2 to 3 s each on 4 vCPUs, summing to 34 s.", "Its runs, timed or not, include those on the perfect crystal, and the semilocal search for the defect's structures."]}}